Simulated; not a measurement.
{"formula": "GaAs", "space_group": "P6_3mc", "property": "point defect", "of": {"defect": "Sn on Ga's site"}, "method": {"name": "r²SCAN supercell at one k-point, searched from several starting structures in PBEsol, corrected for its size, and set against HSE06's band edges", "program": "VASP 6.6.1, with our DFT code for the band edges and the permittivity, and pydefect 0.10.1 for the correction", "known_error": "Twenty donors' levels were 0.15 eV from measured ones on average, but the seven deeper than 0.1 eV were 0.4 off and the worst 1.4; formation energies were 0.5 eV off for Schottky and Frenkel pairs, nearly all in halides, and a like calculation of neutral oxygen vacancies was 0.8 eV off."}, "notes": ["Charges from +1 to −3 were calculated, in a supercell of 48 atoms whose images lie 10.4 Å apart. There, at one mean-value k-point, away from Γ, VASP relaxed 20 defect structures with PBEsol, and then, with r²SCAN, the best at each charge that the defect held. A relaxation stops, often at its first step in the second functional, once it is predicted to gain under 4 meV more in the first or 8 meV in the second, and that gain is counted. One that runs out of steps may have up to 50 meV left. The size correction (after Kumagai and Oba) uses a static permittivity of 12.7 to 13.4 by axis.", "Only the nearest neighbours are listed, so longer bonds may be left out."], "caution": "Some of these results are doubtful; see the notes after them.", "structure": {"cell": {"a": 3.994, "c": 6.587}, "sites": [["Ga", "2b", "1/3", "2/3", 0], ["As", "2b", "1/3", "2/3", 0.3739]], "relaxed_in": "r²SCAN", "starting_structure": "a calculated one from the Open Quantum Materials Database"}, "values": {"host_band_gap_eV": 1.34, "stable_charges": [1, 0], "transition_levels": [{"charges": "+1/0", "above_valence_band_eV": 1.34, "below_conduction_band_eV": 0.01, "kind": "shallow donor"}], "formation_energy_with_fermi_level_at_valence_band_top_eV": {"+1": -0.24, "0": 1.1, "-1": 2.73}, "formation_energy_with_fermi_level_in_mid_gap_eV": 0.44, "growth_for_these_energies": {"favours_the_defect": "most", "chemical_potentials_from_elements_at_0_K_eV": {"Sn": -0.15, "Ga": -0.88}, "in_equilibrium_with": ["solid SnAs (structure by analogy)"]}}, "measured": ["Measured on GaAs (F-43m): defect level below the conduction band 0.006 eV (for Sn, shallow donor).", "Measured on GaAs (zincblende, F-43m): defect level below the conduction band 0.006 eV (for Sn, donor).", "Measured on GaAs (F-43m): defect level below the conduction band 5.8 meV, or 0.0058 eV (for Sn, donor, Ga site).", "Measured on GaAs (F-43m): defect level below the conduction band 5.817 meV, or 0.005817 eV (for Sn, donor).", "Measured on GaAs (F-43m): defect level below the conduction band 0.006 eV (for Sn, simple donor).", "Measured on GaAs (F-43m): defect level below the conduction band 5.817 meV (for Sn, donor)."], "ground_state": {"method": "r²SCAN", "program": "our DFT code", "energy_above_hull_meV_per_atom": 11, "magnetic_order": "none"}, "notes_on_the_results": {"notes": ["Aligned by the mean electrostatic potential, HSE06's valence-band top lies 0.15 eV below r²SCAN's, and its conduction-band bottom 0.25 eV above r²SCAN's, whose gap is 0.94 eV with the supercell's settings. Unless it is said below, a deep level stays put while those edges move, so its depth changes by that edge's shift.", "The level (+1/0) is shallow: no deeper state of its electron was found by a search that began in PBEsol, and a hydrogen-like model with a calculated band mass of 0.091 free-electron masses binds it by under 0.01 eV. No negative state was found to be stable in the gap (though the crossing (+1/−1) lies only 0.14 eV inside the conduction band).", "At a charge of +1, it has 4 As at 2.59 Å, where Ga had 4 As at 2.45 Å.", "At a charge of −1 it or the atoms near it can rearrange, but the best such structure that was found misses being stable by 0.28 eV where it comes nearest: it has 4 As at 2.72 to 3.25 Å, where Ga had 4 As at 2.45 Å, and lies 0.5 Å off the site, and one As atom has moved 1.3 Å away from the defect's site.", "With the Fermi level at the valence-band top, the formation energy is 5.04 eV at a charge of −2 and 6.71 eV at −3. By these runs those charges are never stable, and in a larger cell the defect may not keep them.", "With the Fermi level less than 0.24 eV above the valence-band top its energy is below zero, so it would form until it had pushed the Fermi level back.", "The remaining notes are on the crystal's structure and ground state.", "The crystal lies 11 meV per atom above another structure of this formula, a measured one (COD 9008845) in space group F-43m.", "At its size, the gap in r²SCAN is typically 20 to 40% too narrow, by our tests, and can be under half the real one."]}, "run_times": {"this_property": ["Our DFT code, r²SCAN single point (4 atoms, 144 k-points): 5 s on 4 vCPUs (AMD EPYC).", "Our DFT code, HSE06 single point with band energies (4 atoms, 196 k-points, bands at 1 k-point): 20 s on 16 vCPUs (AMD EPYC).", "Our DFT code, r²SCAN single point with band energies (4 atoms, 320 k-points, bands at 4 k-points): 7 s on 4 vCPUs (AMD EPYC).", "Our DFT code, r²SCAN DFPT Γ-point phonons, permittivity and Born charges with their ground state (4 atoms, 320 k-points, 1,152-point k-mesh for the density and further k-points of its own for the field's response): 88 s on 4 vCPUs (AMD EPYC).", "pydefect, finite-size charge corrections, 21 runs: 2 to 4 s each on 4 vCPUs, summing to 52 s.", "Its runs, timed or not, include those on the perfect crystal, and any on an element, but not those behind its hull of competing phases."]}}